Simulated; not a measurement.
{"formula": "ZrZn2", "space_group": "Fd-3m", "property": "sound speeds, the Debye temperature, and rough estimates of the thermal conductivity", "method": {"name": "Christoffel's equation for sound, starting from the crystal as relaxed in PBE+D3", "program": "dft", "run_in": "PBE+D3", "by_quantity": ["Debye temperature, longitudinal speed of sound, transverse speed of sound: PBE+D3, from the elastic constants"], "in_general": "The elastic constants, from strained cells in the ground state's own method, give the speeds and the Debye temperature. Cahill's model gives the conductivity of a glass, and Slack's formula a rough one for the crystal, with no scattering calculated and the anharmonicity guessed from Poisson's ratio. In our test on 51 measured crystals, with r²SCAN's elastic constants, Slack's was typically off by a factor of 2.6, either way. The ground state's own program gives the stresses. Our own scripts fit the elastic constants to them, and apply the published formulas."}, "values": {"longitudinal_sound_speed_of_a_polycrystal_in_km/s": 5.25, "shear_sound_speed_of_a_polycrystal_in_km/s": 3.03, "Debye_mean_of_the_sound_speeds_in_km/s": 3.36, "highest_sound_speed_in_any_direction_in_km/s": 5.27, "lowest_sound_speed_in_any_direction_in_km/s": 2.98, "acoustic_impedance_of_a_polycrystal_in_MRayl": 39.9, "Debye_temperature_from_the_elastic_constants_in_K": 396, "least_lattice_thermal_conductivity_at_300_K_by_Cahill's_model_in_W/(m_K)": 0.88, "lattice_thermal_conductivity_at_300_K_by_Slack's_formula_in_W/(m_K)": null}, "structure": {"origin_choice": 2, "cell": {"a": 7.291}, "sites": [["Zr", "8a", 0.125, 0.125, 0.125], ["Zn", "16d", 0.5, 0.5, 0.5]], "relaxed_in": "PBE+D3", "starting_structure": "a measured one from the Crystallography Open Database"}, "notes_on_the_results": {"notes": ["Sound, from the elastic constants by the DFT code's PBE+D3: in a polycrystal 5.25 km/s lengthwise and 3.03 in shear, from a bulk modulus of 117 GPa, a shear modulus of 69.7 GPa and a density of 7.61 g/cm³. Its acoustic impedance is 39.9 MRayl.", "The three waves' speeds in km/s are 5.21, 3.06 and 3.06 along a. Over all directions they range from 2.98 to 5.27.", "Debye temperature: 396 K, from a mean speed of 3.36 km/s, which is over the single crystal's directions and weights the slowest waves most.", "Cahill's model gives 0.88 W/(m K) at 300 K for the conductivity that its lattice would have as a glass, which is roughly the least that it could have.", "In PBE+D3 it is a metal, whose electrons carry and scatter heat, so Slack's estimate is left out."]}, "run_times": {"this_calculation": ["PBE+D3 relaxation in a fixed cell for the elastic constants, 3 runs (6 atoms, 13×13×13 k-mesh, spin-polarised): from 11 s (1 step) to 87 s (3 steps) on 16 vCPUs, summing to 2.4 min."]}}